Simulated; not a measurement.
{"series": "Li on Ba's site in different crystals", "what_changes": "the host, in order of its band gap", "about": "These values are gathered from the members' own records, and the series may have further members that aren't given here. A pair of members is compared in the methods that have both. The methods disagree on it if two put it in opposite orders, each by more than any stated margin, and it's otherwise too close to tell if one is within that margin. Signs are counted likewise. A percentage is null where the mean size is within the margin. Agreement between methods doesn't show that they're right.", "quantities": [{"quantity": "the donor level, at which it stops being positive, in eV below the conduction-band bottom", "methods_and_checks": ["Each member is one guest atom in a supercell at one k-point, corrected for the cell's size, and usually by a larger cell in r²SCAN, which in narrow gaps has four. With VASP its structures were searched for in PBEsol and relaxed in r²SCAN, with rVV10 where that is named. The hybrids HSE06 and DD-RSH-CAM, in our DFT code, start mainly from those and from each other's, and r²SCAN's levels are set against HSE06's band edges, so the three aren't independent. Spin–orbit coupling is left out. Where an element has several sites, members may be on different ones. A value that isn't settled is left out, and the members' own records have further doubts. On 104 measured levels r²SCAN was 14% of the gap off on average, which passed our mark. It missed on 3d metals on a site and in Ge. On 105 measured levels HSE06 was 13% of the gap off on average, which passed our mark. It missed on 3d metals on a site, on interstitials and in Ge. On 98 measured levels DD-RSH-CAM was 16% of the gap off on average, which passed our mark. It missed on 3d metals on a site, on interstitials, in Ge, on single acceptors, on interstitial hydrogen and on 3d metals. The tests of the method as it's run here weren't blind: the calculation, and our rules for which values count, were refined after results on those cases had been seen, though nothing was fitted to them. In earlier blind tests against measurement, all three passed our mark on hydrogen and missed it on single donors, and r²SCAN passed it on 3d metals and missed it on single acceptors. A level in the gap is never negative, so the tally of signs says nothing here."], "members": [{"member": "BaTiO3 (P4mm)", "note": "It is (+1/−1) in each method. The host is probably unstable at 0 K.", "r²SCAN": 2.81, "HSE06": 2.67, "DD-RSH-CAM": 3.06}, {"member": "BaTiO3 (R3m)", "note": "It is (+2/−1) in r²SCAN. It is (+1/−1) in HSE06 and DD-RSH-CAM.", "r²SCAN": 3.21, "HSE06": 3.24, "DD-RSH-CAM": 3.66}], "agreement": {"margin": 0.05, "all methods": {"on_each_member's_sign": {"agree": 2, "disagree": 0}, "on_each_pair's_order": {"agree": 1, "disagree": 0}}, "HSE06 against r²SCAN": {"on_each_member's_sign": {"agree": 2, "disagree": 0}, "on_each_pair's_order": {"agree": 1, "disagree": 0}, "mean_difference": -0.055, "mean_absolute_difference_as_percent_of_the_mean_size": 2.8, "mean_absolute_difference_in_changes_between_members_as_percent_of_their_mean_size": 42.5}, "DD-RSH-CAM against r²SCAN": {"on_each_member's_sign": {"agree": 2, "disagree": 0}, "on_each_pair's_order": {"agree": 1, "disagree": 0}, "mean_difference": 0.35, "mean_absolute_difference_as_percent_of_the_mean_size": 11.6, "mean_absolute_difference_in_changes_between_members_as_percent_of_their_mean_size": 50.0}}}, {"quantity": "the acceptor level, at which it turns negative, in eV above the valence-band top", "methods_and_checks": ["Each member is one guest atom in a supercell at one k-point, corrected for the cell's size, and usually by a larger cell in r²SCAN, which in narrow gaps has four. With VASP its structures were searched for in PBEsol and relaxed in r²SCAN, with rVV10 where that is named. The hybrids HSE06 and DD-RSH-CAM, in our DFT code, start mainly from those and from each other's, and r²SCAN's levels are set against HSE06's band edges, so the three aren't independent. Spin–orbit coupling is left out. Where an element has several sites, members may be on different ones. A value that isn't settled is left out, and the members' own records have further doubts. On 104 measured levels r²SCAN was 14% of the gap off on average, which passed our mark. It missed on 3d metals on a site and in Ge. On 105 measured levels HSE06 was 13% of the gap off on average, which passed our mark. It missed on 3d metals on a site, on interstitials and in Ge. On 98 measured levels DD-RSH-CAM was 16% of the gap off on average, which passed our mark. It missed on 3d metals on a site, on interstitials, in Ge, on single acceptors, on interstitial hydrogen and on 3d metals. The tests of the method as it's run here weren't blind: the calculation, and our rules for which values count, were refined after results on those cases had been seen, though nothing was fitted to them. In earlier blind tests against measurement, all three passed our mark on hydrogen and missed it on single donors, and r²SCAN passed it on 3d metals and missed it on single acceptors. A level in the gap is never negative, so the tally of signs says nothing here."], "members": [{"member": "BaTiO3 (P4mm)", "note": "It is (+1/−1) in each method. The host is probably unstable at 0 K.", "r²SCAN": 0.5, "HSE06": 0.68, "DD-RSH-CAM": 1.26}, {"member": "BaTiO3 (R3m)", "note": "It is (+2/−1) in r²SCAN. It is (+1/−1) in HSE06 and DD-RSH-CAM.", "r²SCAN": 0.74, "HSE06": 0.91, "DD-RSH-CAM": 1.53}], "agreement": {"margin": 0.05, "all methods": {"on_each_member's_sign": {"agree": 2, "disagree": 0}, "on_each_pair's_order": {"agree": 1, "disagree": 0}}, "HSE06 against r²SCAN": {"on_each_member's_sign": {"agree": 2, "disagree": 0}, "on_each_pair's_order": {"agree": 1, "disagree": 0}, "mean_difference": 0.175, "mean_absolute_difference_as_percent_of_the_mean_size": 28.2, "mean_absolute_difference_in_changes_between_members_as_percent_of_their_mean_size": 4.2}, "DD-RSH-CAM against r²SCAN": {"on_each_member's_sign": {"agree": 2, "disagree": 0}, "on_each_pair's_order": {"agree": 1, "disagree": 0}, "mean_difference": 0.775, "mean_absolute_difference_as_percent_of_the_mean_size": 125.0, "mean_absolute_difference_in_changes_between_members_as_percent_of_their_mean_size": 12.5}}}, {"quantity": "formation energy from the elements at 0 K, with the Fermi level in mid-gap, in eV", "methods_and_checks": ["The guest comes from its element at 0 K, and any atom that it replaces returns to its own, so no compound limits their chemical potentials. The Fermi level is in the middle of HSE06's gap, and each method has its own lowest charge there. The elements have r²SCAN's structures and magnetic orders in each method, but for weak moments and moves worth under 0.05 eV, and any change that r²SCAN found in a larger supercell is added in each. Unless it's noted otherwise, the r²SCAN and rev-vdW-DF2 values are VASP's, shifted by our DFT code's difference from it on single points in r²SCAN. The HSE06 value comes from the same code and supercells as its levels, with no dispersion forces. The rev-vdW-DF2 value comes from single points in VASP on r²SCAN's structures and spins, at each charge within 0.5 eV of the lowest in r²SCAN. HSE06's and rev-vdW-DF2's formation energies haven't been checked against measurements."], "members": [{"member": "BaTiO3 (P4mm)", "note": "The host is probably unstable at 0 K.", "r²SCAN": 3.97, "HSE06": 3.6, "rev-vdW-DF2": 3.91}, {"member": "BaTiO3 (R3m)", "r²SCAN": 4.03, "HSE06": 3.67, "rev-vdW-DF2": 3.95}], "agreement": {"margin": 0.1, "all methods": {"on_each_member's_sign": {"agree": 2, "disagree": 0}, "on_each_pair's_order": {"agree": 0, "disagree": 0, "too_close_to_tell": 1}}, "HSE06 against r²SCAN": {"on_each_member's_sign": {"agree": 2, "disagree": 0}, "on_each_pair's_order": {"agree": 0, "disagree": 0, "too_close_to_tell": 1}, "mean_difference": -0.365, "mean_absolute_difference_as_percent_of_the_mean_size": 9.1, "mean_absolute_difference_in_changes_between_members_as_percent_of_their_mean_size": null}, "rev-vdW-DF2 against r²SCAN": {"on_each_member's_sign": {"agree": 2, "disagree": 0}, "on_each_pair's_order": {"agree": 0, "disagree": 0, "too_close_to_tell": 1}, "mean_difference": -0.07, "mean_absolute_difference_as_percent_of_the_mean_size": 1.8, "mean_absolute_difference_in_changes_between_members_as_percent_of_their_mean_size": null}}}]}